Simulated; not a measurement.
{"material": "amorphous SiO₂/largely crystalline HfO₂ with an oxide layer of 75% Mg and 25% Pr", "family": "dipole layers between amorphous silica and largely crystalline hafnia", "design": {"dopant": "Mg", "codopant": "Pr", "share": 25}, "added_cations_1e14_per_cm2": {"Mg": 5.44, "Pr": 1.81}, "method": "Learned potentials made this structure. NEP89 quenched the two films, and PET-MAD relaxed them, and then, with every mass set to 25 u, melted the middle of the stack at 5000 K, held it at 3200 K for 4.5 ps, cooled it to 1400 K in 9 ps and then to 100 K, and relaxed it. r²SCAN in our DFT code at 500 eV (PAW, Γ point, dipole correction) then relaxed it for up to 12 steps, towards 0.12 eV/Å. Atoms tagged 0 stayed where the potentials put them, and those tagged 2 moved as one body. The undoped stacks' and crystalline oxides' values were calculated beforehand in our DFT code, with the same PAW files. A threshold shift is the vacuum step of a blank, which is the same stack with a layer of HfO₂, less this stack's. The learned potential is poor for open 4f shells, so it melted La in place of Pr, and only the DFT relaxation tells the two apart. There Pr is trivalent, with its 4f electrons held in the core, so their levels are left out of the gap.", "check_against_measurements": "This method missed its check: for six elements, differences between mean shifts were 0.32 V off, where 0.25 was allowed and predicting no change gives 0.44. That supports a large change's direction, and not its size. The other quantities are unchecked. No measured shift was compared for Pr.", "limits": "There is no silicon channel, gate metal or fixed charge, and the layer was put at the interface by hand. The potentials have no explicit long-range electrostatics. PET-MAD's energies favour large dipoles more than r²SCAN's do, so it probably exaggerates differences between layers. The slab's free faces can set its gap. The melt's height is fixed by an assumed volume for each oxide, which the added thickness mostly repeats.", "note": "This is one small glass. Its step scatters from glass to glass by 0.6 to 1.2 V, depending on the layer, so only the mean of many is a prediction. A state's shares are as our DFT code divides it among the atoms, and another division would give other shares.", "caution": "Some of these results are doubtful; see the notes after them.", "zero_of_the_shifts": "The blank only adds HfO₂ to HfO₂, which should shift nothing, yet its vacuum step lies 0.26 ± 0.05 V from that of the stack with no layer, for an unknown cause. So the zero of these shifts is unsure by about that much, and those from the blank were mostly more negative than the measured ones.", "threshold_shift_of_all_cells_V": {"mean": -0.412, "standard_error": 0.072, "cells": 128, "mean_from_the_stack_with_no_layer": -0.147}, "r2SCAN": {"vacuum_step_hafnia_less_silica_eV": -1.28, "slab_gap_eV": 4.499, "highest_filled_state_shares": {"Si": 0.0, "O": 0.94, "Hf": 0.04, "Mg": 0.01, "Pr": 0.0}, "lowest_empty_state_shares": {"Si": 0.0, "O": 0.4, "Hf": 0.6, "Mg": 0.0, "Pr": 0.0}, "threshold_shift_V": -0.741, "largest_force_left_eV_per_angstrom": 0.096, "dopants": {"Mg": {"effective_coordination_number": 4.54, "oxygen_bond_angstrom": 2.04, "share_of_its_oxygens_on_Si": 0.48, "share_of_its_oxygens_on_Hf": 0.57}, "Pr": {"effective_coordination_number": 5.24, "oxygen_bond_angstrom": 2.379, "share_of_its_oxygens_on_Si": 0.27, "share_of_its_oxygens_on_Hf": 0.73}}, "Si_O_Si_bridges": 44, "oxygens_on_one_Si": 8, "O_O_bonds": 0}, "structure_from_the_learned_potentials": {"cell_angstrom": [10.5, 10.5, 28.0], "elements": "Si O O Si O O Si O O O O O O O O O O O Si Si O Si O O O O Si Si O O Si O O Si Si O Si O Si Si O O O O Si Si O O O O O O O Si Si O O O Si Si Si O O Si O O O Si O O O Si O Hf Hf O Hf O O O Hf O O Hf O O O O O O Hf Hf Hf O O O O Hf O Hf Hf O O Hf Hf O O Hf O Hf Hf O Hf O Hf O Hf O O O O O Hf O O Hf O O O Hf O O O O O O O O O O O Hf O Hf Mg Mg O Mg O O O Mg O O Pr Mg O O Pr Mg O", "tags": "11011001011100100110111101100100010001010000011110010010001101101000101011122212211221222112121122221112122112222112111122112212112121122122111211111111111111111", "positions_angstrom": [[4.226, 9.828, 11.435], [3.535, 6.725, 9.713], [6.627, 9.704, 5.36], [9.489, 1.063, 11.06], [7.657, 6.274, 12.28], [6.718, 4.893, 7.554], [4.509, 2.993, 8.267], [5.896, 2.889, 9.07], [7.6, 8.615, 7.652], [0.553, 8.773, 12.945], [5.125, 5.766, 11.602], [6.857, 9.505, 9.954], [5.556, 5.339, 5.217], [1.045, 4.351, 5.877], [3.912, 9.914, 9.863], [8.348, 3.036, 8.217], [1.243, 9.675, 5.491], [7.333, 4.62, 10.234], [0.384, 4.94, 12.001], [0.204, 8.68, 6.267], [4.767, 8.307, 11.596], [7.056, 10.241, 11.365], [3.166, 10.38, 12.476], [1.1, 8.24, 10.332], [4.457, 6.346, 7.336], [7.86, 1.088, 11.0], [4.003, 6.941, 11.234], [7.862, 9.688, 6.437], [9.864, 2.401, 6.18], [0.527, 4.673, 10.39], [4.021, 10.445, 8.376], [7.293, 3.114, 5.769], [2.915, 6.08, 5.244], [0.806, 3.16, 9.849], [3.371, 5.82, 8.399], [4.822, 3.277, 6.687], [7.117, 3.914, 8.798], [9.072, 7.999, 9.693], [1.555, 5.878, 6.133], [6.749, 5.926, 11.022], [3.652, 4.265, 8.816], [3.831, 10.454, 5.256], [1.917, 5.953, 7.714], [3.85, 1.557, 8.466], [6.113, 4.17, 6.215], [2.345, 2.92, 12.408], [6.671, 6.994, 9.778], [9.754, 4.21, 12.853], [5.557, 0.224, 11.845], [1.891, 1.73, 6.109], [5.171, 9.845, 7.395], [2.016, 2.575, 10.818], [8.015, 0.734, 6.925], [0.844, 2.901, 6.614], [1.164, 7.748, 11.879], [9.223, 9.119, 5.759], [2.683, 10.059, 7.541], [0.941, 3.118, 8.227], [10.412, 8.91, 9.457], [7.532, 8.246, 9.22], [2.395, 0.167, 6.054], [1.888, 4.516, 12.597], [7.825, 9.388, 12.514], [8.362, 2.306, 6.746], [10.085, 10.334, 10.151], [4.749, 7.971, 5.337], [0.517, 7.113, 5.876], [4.431, 6.442, 5.722], [0.072, 6.535, 12.124], [0.293, 8.938, 7.874], [9.993, 2.358, 10.283], [5.069, 9.499, 5.796], [2.19, 4.16, 18.224], [6.729, 1.966, 18.666], [1.181, 2.245, 18.636], [3.823, 9.054, 20.964], [4.941, 7.306, 21.253], [6.306, 0.303, 22.725], [7.881, 0.267, 18.913], [3.822, 5.56, 20.964], [4.938, 0.305, 21.25], [5.072, 5.346, 17.196], [7.568, 3.912, 18.268], [7.604, 9.048, 22.354], [3.823, 2.057, 20.962], [5.3, 7.37, 19.119], [9.074, 5.552, 20.965], [6.35, 2.049, 20.767], [8.748, 0.299, 22.775], [7.933, 1.771, 16.941], [0.798, 5.61, 18.632], [2.356, 9.053, 22.357], [3.948, 3.627, 17.44], [3.499, 3.807, 22.777], [6.648, 1.309, 14.189], [7.597, 7.004, 18.006], [8.748, 3.797, 22.774], [4.938, 3.808, 21.25], [8.753, 7.301, 22.781], [7.601, 2.048, 22.351], [6.667, 9.041, 18.524], [3.92, 2.898, 12.798], [2.987, 1.781, 17.907], [2.353, 2.055, 22.352], [4.358, 4.739, 13.972], [1.057, 3.805, 22.726], [9.075, 9.048, 20.964], [1.205, 8.832, 18.588], [5.418, 9.203, 16.972], [10.192, 7.3, 21.256], [10.188, 3.8, 21.251], [1.104, 9.044, 20.773], [7.603, 5.55, 22.354], [2.734, 9.526, 17.509], [9.341, 0.298, 17.198], [3.505, 7.307, 22.783], [4.178, 0.321, 17.074], [10.308, 7.366, 19.172], [9.723, 0.44, 15.183], [0.077, 8.876, 16.916], [6.352, 9.047, 20.769], [6.311, 7.301, 22.727], [6.87, 2.737, 15.446], [8.688, 3.551, 15.174], [6.307, 3.804, 22.725], [2.353, 5.556, 22.356], [10.033, 5.598, 17.087], [1.1, 2.049, 20.769], [5.148, 3.69, 19.175], [9.095, 7.414, 16.659], [6.351, 5.55, 20.768], [8.055, 9.205, 16.927], [1.101, 5.549, 20.771], [10.342, 3.78, 19.162], [5.454, 2.167, 16.966], [3.499, 0.306, 22.775], [9.072, 2.048, 20.961], [3.968, 6.501, 14.618], [1.062, 7.3, 22.732], [1.057, 0.305, 22.726], [0.253, 0.268, 18.944], [6.391, 5.524, 18.673], [5.292, 0.343, 19.013], [10.189, 0.299, 21.251], [8.213, 5.137, 13.921], [4.669, 1.102, 13.53], [3.723, 0.445, 15.162], [8.906, 7.718, 12.921], [9.763, 1.052, 12.648], [1.476, 2.135, 13.525], [6.273, 4.387, 14.349], [10.06, 2.596, 13.968], [0.052, 2.113, 17.075], [2.164, 7.027, 18.172], [1.471, 10.443, 14.295], [8.331, 0.255, 13.849], [8.746, 6.967, 14.781], [3.671, 3.754, 15.485], [3.979, 7.368, 16.709], [9.255, 3.677, 17.171], [2.629, 7.079, 12.097]]}, "structure_after_r2SCAN": {"cell_angstrom": [10.5, 10.5, 28.0], "elements": "Si O O Si O O Si O O O O O O O O O O O Si Si O Si O O O O Si Si O O Si O O Si Si O Si O Si Si O O O O Si Si O O O O O O O Si Si O O O Si Si Si O O Si O O O Si O O O Si O Hf Hf O Hf O O O Hf O O Hf O O O O O O Hf Hf Hf O O O O Hf O Hf Hf O O Hf Hf O O Hf O Hf Hf O Hf O Hf O Hf O O O O O Hf O O Hf O O O Hf O O O O O O O O O O O Hf O Hf Mg Mg O Mg O O O Mg O O Pr Mg O O Pr Mg O", "tags": "11011001011100100110111101100100010001010000011110010010001101101000101011122212211221222112121122221112122112222112111122112212112121122122111211111111111111111", "positions_angstrom": [[4.343, 9.837, 11.395], [3.582, 6.72, 9.715], [6.627, 9.704, 5.36], [9.561, 1.196, 10.946], [7.814, 6.348, 12.178], [6.718, 4.893, 7.554], [4.509, 2.993, 8.267], [5.891, 2.903, 9.081], [7.6, 8.615, 7.652], [0.652, 8.86, 12.929], [5.234, 5.802, 11.567], [6.909, 9.572, 9.908], [5.556, 5.339, 5.217], [1.045, 4.351, 5.877], [3.96, 9.877, 9.841], [8.348, 3.036, 8.217], [1.243, 9.675, 5.491], [7.377, 4.63, 10.217], [0.621, 5.046, 11.895], [0.204, 8.68, 6.267], [4.93, 8.331, 11.549], [7.161, 10.327, 11.298], [3.26, 10.379, 12.399], [1.183, 8.402, 10.316], [4.457, 6.346, 7.336], [7.934, 1.181, 10.908], [4.107, 6.993, 11.208], [7.862, 9.688, 6.437], [9.864, 2.401, 6.18], [0.742, 4.791, 10.285], [4.021, 10.445, 8.376], [7.293, 3.114, 5.769], [2.915, 6.08, 5.244], [0.883, 3.241, 9.823], [3.371, 5.82, 8.399], [4.822, 3.277, 6.687], [7.117, 3.914, 8.798], [9.127, 8.114, 9.75], [1.555, 5.878, 6.133], [6.857, 5.969, 10.975], [3.652, 4.265, 8.816], [3.831, 10.454, 5.256], [1.917, 5.953, 7.714], [3.85, 1.557, 8.466], [6.113, 4.17, 6.215], [2.534, 2.991, 12.293], [6.75, 7.024, 9.735], [10.012, 4.265, 12.712], [5.654, 0.272, 11.771], [1.891, 1.73, 6.109], [5.171, 9.845, 7.395], [2.083, 2.6, 10.752], [8.015, 0.734, 6.925], [0.844, 2.901, 6.614], [1.289, 7.877, 11.848], [9.223, 9.119, 5.759], [2.683, 10.059, 7.541], [0.941, 3.118, 8.227], [10.464, 9.014, 9.45], [7.593, 8.298, 9.222], [2.395, 0.167, 6.054], [2.128, 4.606, 12.466], [7.964, 9.466, 12.412], [8.362, 2.306, 6.746], [10.156, 10.5, 9.994], [4.749, 7.971, 5.337], [0.517, 7.113, 5.876], [4.431, 6.442, 5.722], [0.245, 6.622, 12.033], [0.293, 8.938, 7.874], [10.013, 2.555, 10.263], [5.069, 9.499, 5.796], [2.602, 4.171, 17.927], [7.151, 1.986, 18.393], [1.606, 2.274, 18.344], [4.286, 9.081, 20.663], [5.403, 7.333, 20.952], [6.768, 0.33, 22.425], [8.316, 0.298, 18.668], [4.284, 5.586, 20.664], [5.401, 0.332, 20.95], [5.502, 5.354, 16.905], [7.994, 3.934, 17.978], [8.067, 9.075, 22.053], [4.286, 2.084, 20.662], [5.735, 7.398, 18.808], [9.536, 5.579, 20.664], [6.812, 2.076, 20.466], [9.211, 0.326, 22.475], [8.308, 1.776, 16.675], [1.239, 5.632, 18.331], [2.818, 9.08, 22.057], [4.36, 3.64, 17.175], [3.962, 3.834, 22.476], [6.929, 1.393, 13.996], [8.046, 7.012, 17.751], [9.211, 3.824, 22.474], [5.401, 3.834, 20.95], [9.216, 7.328, 22.481], [8.063, 2.075, 22.051], [7.101, 9.058, 18.243], [4.131, 2.959, 12.564], [3.419, 1.792, 17.679], [2.816, 2.082, 22.052], [4.697, 4.765, 13.725], [1.52, 3.832, 22.426], [9.538, 9.075, 20.663], [1.637, 8.86, 18.285], [5.874, 9.239, 16.669], [10.655, 7.327, 20.955], [10.651, 3.827, 20.951], [1.567, 9.071, 20.473], [8.066, 5.576, 22.053], [3.193, 9.52, 17.254], [9.73, 0.344, 16.982], [3.967, 7.334, 22.483], [4.604, 0.338, 16.829], [10.737, 7.4, 18.85], [10.023, 0.508, 14.978], [0.544, 8.941, 16.589], [6.814, 9.074, 20.469], [6.774, 7.328, 22.426], [7.193, 2.817, 15.236], [9.002, 3.624, 14.999], [6.77, 3.83, 22.424], [2.815, 5.582, 22.056], [10.494, 5.622, 16.782], [1.562, 2.076, 20.468], [5.586, 3.722, 18.888], [9.548, 7.443, 16.429], [6.814, 5.577, 20.468], [8.504, 9.219, 16.703], [1.564, 5.576, 20.47], [10.767, 3.812, 18.864], [5.846, 2.176, 16.73], [3.962, 0.333, 22.475], [9.535, 2.075, 20.66], [4.259, 6.488, 14.409], [1.524, 7.327, 22.431], [1.52, 0.332, 22.426], [0.681, 0.295, 18.666], [6.827, 5.538, 18.378], [5.735, 0.354, 18.739], [10.652, 0.326, 20.951], [8.51, 5.193, 13.744], [4.901, 1.243, 13.388], [4.018, 0.508, 14.972], [9.055, 7.8, 12.78], [9.914, 1.148, 12.502], [1.722, 2.21, 13.446], [6.61, 4.423, 14.08], [10.313, 2.632, 13.813], [0.478, 2.138, 16.784], [2.598, 7.049, 17.877], [1.738, 10.498, 14.22], [8.584, 0.292, 13.722], [9.042, 6.997, 14.606], [4.106, 3.675, 15.226], [4.436, 7.403, 16.493], [9.684, 3.725, 16.911], [2.754, 7.224, 12.076]]}, "notes_on_the_results": {"known_limit": "Where our DFT code holds a lanthanide's 4f shell in the core, it uses pslibrary's PAW files with an added f projector. That projector was set by agreement with VASP, so a repeat in VASP isn't wholly independent. "}, "run_times": ["melt and quench of 2 cells with the learned potential PET-MAD, 64 runs (161 atoms): 2,188 to 4,863 s each on 4 vCPUs (AMD EPYC, Intel Xeon).", "r²SCAN relaxation in our DFT code, 128 runs (161 atoms): 121 to 919 s each on 16 vCPUs (AMD EPYC, Intel Xeon).", "HSE06 single point in our DFT code, 4 runs (161 atoms): 596 to 662 s each on 16 vCPUs (AMD EPYC)."]}